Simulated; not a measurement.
{"formula": "Ba2SI2", "space_group": "R-3m", "property": "spin–orbit splittings at the band edges", "method": {"name": "r²SCAN with spin–orbit coupling", "program": "dft", "known_error": "In our tests on 11 semiconductors with no atom heavier than tellurium, r²SCAN's split-off energies were typically 5% under the measured ones (in Carrier and Wei, arXiv:cond-mat/0403409), while its gaps are usually too narrow, and its spin splittings have had only one test against measurement (Sakano et al., arXiv:1205.3005)."}, "notes": ["The bands, and so the gap, were made self-consistent with spin–orbit coupling, with no atom moved.", "The crystal has an inversion, which with time reversal keeps every level twofold, so no band's spins are split.", "Coordinates of k are in the reciprocal axes of the conventional cell.", "The remaining notes are on the crystal's structure and ground state.", "The gap in r²SCAN+rVV10 is typically 20 to 30% too narrow, by our tests.", "With spin–orbit coupling a gap in r²SCAN+rVV10 is usually too narrow, so it needn't be nearer the real one than the gap without."], "values": {"r²SCAN_gap_without_the_coupling_eV": 3.08, "r²SCAN_gap_with_the_coupling_eV": 2.89, "valence_top_at": "Γ", "conduction_bottom_at": "zone-boundary point k = (0, 0.5, 1)", "valence_spin_splitting_meV": 0, "valence_spin_splitting_coefficient_α_eV_Å": 0, "conduction_spin_splitting_meV": 0, "conduction_spin_splitting_coefficient_α_eV_Å": 0}, "structure": {"cell": {"a": 4.747, "c": 32.587}, "sites": [["Ba", "6c", 0, 0, 0.3874], ["S", "3a", 0, 0, 0], ["I", "6c", 0, 0, 0.2176]], "relaxed_in": "r²SCAN+rVV10", "starting_structure": "a calculated one from the Alexandria database"}, "ground_state": {"method": "r²SCAN+rVV10", "program": "dft", "energy_above_hull_meV_per_atom": 99, "magnetic_order": "none"}, "notes_on_the_results": {"notes": ["Without the coupling, the valence edge at Γ has three levels within 163 meV. With it, the second pair of levels there lies 99 meV lower than the first, and the third 524 meV lower. The closest fit to one threefold level has a split-off energy of 457 meV. That doesn't count as a value, since without the coupling another level lies 511 meV lower, and the coupling here may be strong enough to mingle the two.", "Without the coupling, the conduction edge isn't a threefold level that lies clear of the other bands, so it gets no split-off energy."]}, "run_times": {"this_property": ["r²SCAN single point, 2 runs (5 atoms): 7 s (49 k-points) and 11 s (242 k-points) on 4 vCPUs (Intel Xeon).", "r²SCAN single point with band energies, 2 runs (5 atoms, 49 k-points): 16 s (bands at 57 k-points) and 16 s (bands at 40 k-points) on 4 vCPUs (Intel Xeon).", "r²SCAN+SOC single point with band energies (5 atoms, 49 k-points, with a search for the band edges over many further k-points): 12 s on 16 vCPUs (Intel Xeon).", "Together these used 6.5 vCPU-minutes."]}}